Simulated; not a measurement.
{"formula": "YWO4", "space_group": "C2", "property": "orbital make-up of the electronic states", "method": {"name": "r²SCAN+U (U = 3 eV on W), with Löwdin's projections of the states", "program": "our DFT code", "known_error": "In our tests on eleven compounds of Cr to Ni, VASP's U, which acts on other orbitals than our DFT code's, gave the d states 1 to 9 points more of the valence edge, in one made the lowest empty state another band's, and moved the d states' centre up by up to 0.4 eV and the anion's p down by up to 0.6 in the five where those were compared, while another choice of orbitals often changes a share by 10 to 60% of itself."}, "notes": ["Our DFT code projects the states on free atoms' orbitals, made orthogonal by Löwdin's method, and our own script averages over energy, so counts and shares are approximate.", "A shell's centre is the mean energy of the middle 80% of its filled states, over all its element's atoms, and its marks are the means around their 10% and 90% points. Its count includes its share of the bonds, so a formally empty shell has one too.", "What a shell has below the lowest energy that is counted, as in the 2s bands of N, O and F, is left out, so its count can be short.", "Energies are from the valence-band top, and states are counted down to −12 eV. A shell may have gaps between its marks, so its centre is a mean and needn't be a level. Weight in a distant band can pull a mark far out, and the centre too.", "The U lowers the filled states of the shell that it acts on and raises the empty ones, so these figures depend on its size.", "The shares of the highest filled and the lowest empty state are means over any states that are degenerate with them. Those within 0.3 eV can differ, since a flatter band nearby can outweigh that state.", "The rest of the states lies in shells that aren't named, such as most elements' outer s, or in no orbital, as between the atoms. Most metals' empty p shells aren't projected on, so their neighbours' counts and shares take in part of that weight.", "The d shell of Y is wide enough to take in part of the neighbours' states, so its weight in the filled states can be too high.", "These states are calculated without spin–orbit coupling, which would split W 5d.", "The remaining notes are on the crystal's structure and ground state.", "The gap in r²SCAN+U may be too narrow, but a U on Mo or W can also open a gap in a crystal that is really a metal.", "The magnetic orders were compared without spin–orbit coupling, which is strong on W, and can change which is lowest.", "r²SCAN+U can choose the wrong magnetic order, or give one to a crystal that really has none."], "caution": "The crystal's structure or ground state is in some doubt; see the notes after the results.", "structure": {"cell": {"a": 6.908, "b": 10.954, "c": 5.079, "beta": 130.28}, "sites": [["Y", "2a", 0, 0, 0], ["Y", "2b", 0, 0.2693, 0.5], ["W", "2a", 0, 0.5343, 0], ["W", "2b", 0, 0.7272, 0.5], ["O", "4c", 0.147, 0.8394, 0.417], ["O", "4c", 0.1556, 0.4195, 0.8922], ["O", "4c", 0.235, 0.6654, 0.9513], ["O", "4c", 0.2421, 0.6066, 0.4748]], "relaxed_in": "r²SCAN+U (U = 3 eV on W)", "starting_structure": "a calculated one from the Alexandria database"}, "values": {"filled_shells": {"Y 4d": {"electrons_per_atom": 1.1, "centre_eV": -5.45, "lower_mark_eV": -7.6, "upper_mark_eV": -3.1}, "W 5d": {"electrons_per_atom": 3.3, "centre_eV": -5.77, "lower_mark_eV": -7.8, "upper_mark_eV": -0.6}, "O 2p": {"electrons_per_atom": 4.9, "centre_eV": -5.01, "lower_mark_eV": -7.5, "upper_mark_eV": -3.2}}, "shares_within_0.3_eV_of_the_valence_band_top_percent": {"W 5d": 54, "O 2p": 37, "Y 4d": 5, "the rest": 4}, "shares_within_0.3_eV_of_the_conduction_band_bottom_percent": {"W 5d": 66, "O 2p": 24, "Y 4d": 6, "the rest": 4}, "shares_of_the_highest_filled_state_percent": {"W 5d": 53, "O 2p": 41, "Y 4d": 4, "the rest": 3}, "shares_of_the_lowest_empty_state_percent": {"W 5d": 69, "O 2p": 20, "Y 4d": 8, "the rest": 3}}, "ground_state": {"method": "r²SCAN+U", "program": "our DFT code", "energy_above_hull_meV_per_atom": 46, "magnetic_order": "antiferromagnetic"}, "notes_on_the_results": {"notes": ["The remaining notes are on the crystal's structure and ground state.", "Another structure of this formula, one built by analogy in space group P2/c, lies 42 meV per atom below the crystal.", "The electrons with a U may settle in several states, and this is the lowest that a search found in this cell."]}, "run_times": {"this_property": ["Our DFT code, r²SCAN+U single point with density of states (24 atoms, 100 k-points, 700-point k-mesh for the density of states, spin-polarised): 2.3 min on 16 vCPUs (AMD EPYC)."]}}